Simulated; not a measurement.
{"formula": "Na3Li3Sc2F12", "space_group": "Ia-3d", "property": "lattice thermal conductivity", "of": {"temperature_K": 600}, "method": {"name": "the phonons' Boltzmann equation with three-phonon, four-phonon and isotope scattering, and wave-like tunnelling between branches, on forces from r²SCAN", "program": "The DFT code, phono3py 4.13 and FourPhonon 1.3, with our own scripts for the force constants", "known_error": "In our tests near 300 K, some in PBEsol, crystals that were too anharmonic for this method or had imaginary modes came out at 0.3 to 4 times the measured value."}, "notes": ["Wavevectors q are in the reciprocal axes of the conventional cell.", "The remaining notes are on the crystal's structure and ground state.", "The gap of a halide in r²SCAN is typically 25 to 35% too narrow, by our tests."], "caution": "Some of these results are doubtful; see the notes after them.", "structure": {"cell": {"a": 12.483}, "sites": [["Na", "24c", 0.125, 0, 0.25], ["Li", "24d", 0.375, 0, 0.25], ["Sc", "16a", 0, 0, 0], ["F", "96h", 0.0304, 0.0525, 0.6496]], "relaxed_in": "r²SCAN", "starting_structure": "a measured one from the Crystallography Open Database"}, "values": {"conductivity_W_per_m_K": null}, "ground_state": {"method": "r²SCAN", "program": "dft", "energy_above_hull_meV_per_atom": 0, "magnetic_order": "none"}, "notes_on_the_results": {"notes": ["The conductivity isn't settled, since in displacements as large as thermal motion's at 600 K the cubic forces are 32.6% of the harmonic ones, and we trust force constants of the lattice at rest only up to 30%. The fitted force constants give no imaginary phonon.", "Its phonons' widths are on average 20.1% of their frequencies, counting none as over 100%, where we trust this perturbation theory only up to 8%. Without four-phonon scattering, whose calculated rates are unsure once they are so high, the mean width would be 8.6%. The solution itself came to 1.17 W/(m K), as a mean over directions. That and the figures below may be far off, and count as no values. In our tests, crystals that were too anharmonic mostly came out at 0.4 to 0.9 times their measured conductivities, but CuI at 4 times. The force constants were fitted to the forces in 18 randomly displaced supercells, with Born charges found by perturbation theory with r²SCAN.", "The heat capacity is 3.24 MJ/(m³ K). In displacements as large as classical thermal motion's, the cubic forces are 33% of the harmonic ones. The strongest bonds set that figure, which says little of a loosely held atom. Over all the modes, most of which carry little heat, the phonons' widths are on average 20.1% of their frequencies, and would be 8.6% without four-phonon scattering. Four-phonon collisions make 24% of the scattering of those that carry the heat.", "Half of the heat is carried by phonons below 44 cm⁻¹, and nine tenths below 430, in a spectrum that reaches 631 and whose widest gap runs from 321 to 369. Half is carried by free paths of over 2.6 nm, in modes that hold 0.48% of the heat capacity. Half is carried by phonons that are faster than 2.6 km/s, and half by those that live longer than 0.89 ps. These medians follow whichever modes still carry the heat, so more scattering can raise them.", "By frequency, in steps of 50 cm⁻¹ from zero, the shares of the heat are 52, 17, 4, 2, 3, 3, 2, 2, 9 and 2%, with 5% above 500. By branch, counted from the lowest at each wavevector, the first 6 carry 25, 19, 14, 4, 1 and 0%, and the other 234 together 37%.", "These are the 8 modes with the largest shares of the heat on this mesh of 125 wavevectors, each with its number of equivalent wavevectors, its frequency, speed and lifetime, and their joint share: branch 1 at q = (1/5, 1/5, 0), ×12, 21 cm⁻¹, 2.7 km/s, 6.3 ps, 13.4%; branch 3 at q = (1/5, 1/5, 0), ×12, 39 cm⁻¹, 5.0 km/s, 1.5 ps, 11.0%; branch 2 at q = (1/5, 1/5, 0), ×12, 22 cm⁻¹, 2.9 km/s, 2.9 ps, 7.0%; branch 2 at q = (2/5, 1/5, 1/5), ×24, 37 cm⁻¹, 2.7 km/s, 1.7 ps, 5.6%; branch 1 at q = (2/5, 1/5, 1/5), ×24, 37 cm⁻¹, 2.6 km/s, 1.2 ps, 3.4%; branch 4 at q = (2/5, 1/5, 1/5), ×24, 64 cm⁻¹, 3.7 km/s, 0.55 ps, 3.3%; branch 1 at q = (3/5, 1/5, 0), ×24, 44 cm⁻¹, 2.3 km/s, 1.2 ps, 2.6%; branch 2 at q = (2/5, 0, 0), ×6, 29 cm⁻¹, 2.6 km/s, 3.2 ps, 2.6%. The modes nearest Γ also stand for the longer waves that the mesh misses, so their shares, and those of the lowest frequencies, depend on the mesh. The four-phonon rates are sampled at random, so the lifetime and share of a mode that is scattered mostly that way can be far off.", "It would be 9% higher without four-phonon scattering, the same with one isotope of each element, and the same by relaxation times. Tunnelling between modes gives 79% of it, or 0.92 W/(m K), which is left out of the shares of the heat above. Our own correction for the longest sound waves, which phono3py's mesh samples poorly, gives 4% of the conductivity. In grains of 100 nm, whose walls scatter every phonon, it is 1.15 W/(m K), or 98% as much. That includes 0.92 W/(m K) of tunnelling, which was calculated again with the walls' scattering added to the modes' widths. Of the heat in those grains, tunnelling aside, half is carried below 52 cm⁻¹ and nine tenths below 432, and the lowest three branches carry 55%. Tunnelling isn't calculated again for the mean values without four-phonon scattering and with one isotope of each element, but is held at 0.92 W/(m K).", "By the fitted force constants, the lowest optical mode at Γ is 66 cm⁻¹, with 53% of its kinetic energy on F, 29% on Sc and 13% on Na; and the lowest mode of the waves that double the cell, at N, is 48 cm⁻¹, moving the atoms mostly across the wavevector, with 56% of its kinetic energy on F, 24% on Sc and 14% on Na. A mode can be low because its atoms are heavy, so these shares needn't show which atom is held most loosely.", "At 600 K its phonons are strongly damped. Heat then also shifts their frequencies, which is left out, and can change the value by a third or more.", "A separate calculation of its harmonic spectrum, by frozen waves, found no imaginary mode at its own wavevectors."]}, "run_times": {"this_property": ["Drawing of randomly displaced supercells: 6 s on 4 vCPUs (AMD EPYC).", "r²SCAN single point, 22 runs: from 24 s (320 atoms, 1 k-point) to 2.0 min (400 atoms, 2 k-points) on 16 vCPUs (Intel Xeon), summing to 21 min.", "r²SCAN DFPT permittivity and Born charges with their ground state (80 atoms, 3×3×3 k-mesh, further k-points of its own for the field's response): 29 s on 16 vCPUs (Intel Xeon).", "phono3py and FourPhonon, phonon Boltzmann transport with three-phonon scattering and randomly sampled four-phonon processes, after a fit of force constants to given forces (80 atoms, 125 three-phonon q-points): 10 min on 32 vCPUs (AMD EPYC).", "Together these used 11 vCPU-hours."]}}